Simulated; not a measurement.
{"step": "MoOCl4* → MoOCl3* + Cl*", "covered_by": "Cl*, 6 in the cell, or 5.3 a nm²", "face": "Mo(110)", "about": "Part of a network of reactions for the thermal atomic layer deposition of Mo on itself. The slab was cut from the crystal at rev-vdW-DF2's lattice (a = 3.149 Å), and is 6.7 Å thick, with its lowest 50% of atoms held. In rev-vdW-DF2's tests of this slab with Cl, CO and an adatom, a finer k-mesh than the energies' moved an energy of adsorption by up to 0.03 eV (1.5%), a wider cell (where the site was the same) by 0.02 eV (0.8%), and more held layers by 0.02 eV (0.9%), where the percentages are of those energies' mean size. ", "method": "Plane-wave PAW DFT in our DFT code. rev-vdW-DF2 made the structures and vibrations, from starts that learned potentials proposed, and r²SCAN+rVV10, optB88-vdW and RPBE are single points on those structures. optB88-vdW is close kin to rev-vdW-DF2, so their agreement shows little. RPBE has no dispersion, so it binds large fragments too weakly, to the slab and to each other. A star marks what is adsorbed. Energies are electronic, with no zero-point energy unless they say so. PET-MAD ran with D3 dispersion. The slab is Mo64, with its lowest 32 atoms held, in a cell of 1.12 nm² by 25 Å, with a dipole correction. Its k-mesh is 2×2 shifted for structures and 3×3 for energies, which are extrapolated from a Gaussian smearing of 0.2 eV. Each energy had a search for lower electronic states. rev-vdW-DF2's also tested for a magnet, and the other methods have spin only where it found one. In a bond or a structure the slab's atoms are marked (s) and the layer's (l), and z is from the slab's highest atom under the layer alone. Atoms count as bonded within 1.22 times the sum of their covalent radii plus 0.1 Å, and hollows of different stacking aren't told apart. Wavenumbers are with the slab held still, so by the reduced mass the stretch of a bond to one of its atoms is too low, by up to about half where that atom is much the lighter. The layer is held still too, so the stretch of a heavy atom's bond to one of its light atoms can be several times too low. The layer's copies are spectators, and whatever the equation names is added to them. Every structure has that same count, which stay whole on the slab but are arranged anew, and its energy is taken against the layer alone, as its own search arranged it, which needn't be the lowest way. What is added can squeeze the spectators into the rest of a small cell, which can cost more than on a wide face at this coverage. Only a metal atom that is added, bare or in a complex, may bond to spectators, and not if one of its ligands is their like. Any other bond to one counts as another species, and so as another step. Whether such a layer would form, or last at a process's temperature, isn't tested here. Each reactant and product is at its lowest found, in a cell of its own with the whole layer. But MoOCl4* was sought by landing the free molecule, so a lower form may lie behind a barrier. A path may pass through such a form, and the values still count from the given one.", "the_layer_alone_in_rev-vdW-DF2": {"copies_by_their_bonds": {"Cl to 3 Mo": 6}}, "search": "The learned potential PET-MAD began 18 scans and 40 guesses with the bonds half made, tried tops in 64 further arrangements of the spectators, and refined the lowest. DFT tried 3 of its lowest paths, and a lower one may exist. Moves between sites, of the spectators too, are taken to be faster than the step.", "known_errors": ["Against 15 barriers of small molecules on Ru, Rh, Ir and NiAl, derived from measurements (three are those of functionals that match molecular beams, one of them RPBE), the mean absolute error was 0.41 eV (46% of the mean size) in rev-vdW-DF2, 0.50 (55%) in r²SCAN+rVV10, 0.35 (39%) in optB88-vdW and 0.16 (18%) in RPBE. On average rev-vdW-DF2 put the 7 from the gas 0.56 eV (77%) too low, the 5 splittings on the surface 0.29 eV (31%) too low and the 3 recombinations 0.28 eV (22%) too high. In rev-vdW-DF2, 29 differences between them of over 0.2 eV (0.87 on average) were 58% off, and 86% had the right sign. So rev-vdW-DF2 missed our pass mark (0.2 eV and 25%, with differences under 50% off and 85% right in sign). RPBE met it. Trends between faces are barely tested. No measured case had a halogen, a precursor or a large ligand, or was on Mo or a silicide.", "In all 26 whole reactions that were checked against tabulated enthalpies (of metal halides, carbonyls and RuO₄), all four methods put the way from the gaseous precursor to the film too far uphill, by a mean 1.6 to 1.9 eV a molecule (47% to 57% of the mean size). Their spread doesn't show this error, and how it's shared among the steps is unknown.", "That check is of clean faces. Among spectators only two values were checked, water's binding among O on Ru and CO's barrier to burning among O on Rh (with 0.44 of a layer, against the measured 0.5), and the mean absolute error was 0.18 eV (20% of the mean size) in rev-vdW-DF2, 0.33 (37%) in r²SCAN+rVV10, 0.18 (21%) in optB88-vdW and 0.27 (30%) in RPBE. These are too few for a pass.", "A lower arrangement may exist. A fragment that is no step's reactant has seldom had such a start.", "Of 161 random states and tops on covered faces, a search twice as long from another seed found one lower by over 0.1 eV for 29 (18%), by 1.12 eV at most, and only a higher one for 25. It found one for 1 of the 2 that had none.", "In 14 random cases with no spin in the narrower cells, VASP's r²SCAN+rVV10 gave the saddles' heights over their two ends within 0.008 eV of this program's on average (1.0% of their mean size), and 0.04 eV at worst."], "outcome": "The top is a saddle that was converged on DFT's forces, with a negative curvature along its mode. DFT relaxations from its two sides gave the structures before and after it. Those could stop at 0.05 eV/Å, so either may be a shelf and no true minimum.", "top_above_the_reactants_eV": {"covered": {"rev-vdW-DF2": 0.32, "r²SCAN+rVV10": 0.23, "optB88-vdW": 0.37, "RPBE": 0.5, "range": "0.27 eV, 76% of their mean size (0.14 eV without RPBE)"}, "clean": {"rev-vdW-DF2": 0.0, "r²SCAN+rVV10": 0.0, "optB88-vdW": 0.0, "RPBE": 0.0}}, "top_above_the_free_molecule_eV": {"covered": {"rev-vdW-DF2": -4.23, "r²SCAN+rVV10": -4.87, "optB88-vdW": -4.12, "RPBE": -1.42, "range": "3.45 eV, 94% of their mean size (0.75 eV without RPBE)", "signs": "agree"}, "clean": {"rev-vdW-DF2": -6.07, "r²SCAN+rVV10": -6.8, "optB88-vdW": -5.98, "RPBE": -3.89}}, "top_above_the_products_eV": {"covered": {"rev-vdW-DF2": 0.83, "r²SCAN+rVV10": 0.75, "optB88-vdW": 0.91, "RPBE": 0.85, "range": "0.16 eV, 19% of their mean size (0.16 eV without RPBE)"}, "clean": {"rev-vdW-DF2": 1.06, "r²SCAN+rVV10": 1.1, "optB88-vdW": 1.06, "RPBE": 0.88}}, "reaction_energy_eV": {"covered": {"rev-vdW-DF2": -0.51, "r²SCAN+rVV10": -0.52, "optB88-vdW": -0.54, "RPBE": -0.35, "range": "0.19 eV, 40% of their mean size (0.03 eV without RPBE)", "signs": "agree"}, "clean": {"rev-vdW-DF2": -1.06, "r²SCAN+rVV10": -1.11, "optB88-vdW": -1.06, "RPBE": -0.89}}, "rise_of_the_top_from_the_clean_face_eV": {"rev-vdW-DF2": 1.84, "r²SCAN+rVV10": 1.92, "optB88-vdW": 1.87, "RPBE": 2.47, "range": "0.63 eV, 31% of their mean size (0.08 eV without RPBE)", "signs": "agree"}, "entrance": "PET-MAD pressed the molecule through the layer onto the slab and lifted it off in several ways, and DFT relaxed only the highest point of the lowest one or two, with the height of its centre held and springs that keep its bonds from stretching far, which can raise it. A point whose layer then moved by over 0.8 Å is passed over, so the easiest way in may be lower. It lay 2.6 Å from the slab, and at -1.68 eV against the free molecule in rev-vdW-DF2. So no clear barrier over the gas was seen, but the potential may hide one further in. In rev-vdW-DF2 it takes 1.4 eV/Å to hold it there, so it's on a steep slope, and the top lies elsewhere.", "rates": {"about": "By transition-state theory, at kT/h over the highest in free energy of the top and the two sides, with no tunnelling, diffusion or count of equivalent paths. Where two fragments meet, a constant is per site, and is to be multiplied by both coverages. The adsorbate's atoms vibrate harmonically on a rigid slab, with imaginary modes and those under 50 cm⁻¹ raised to that, which understates the entropy of what is loosely bound. They leave out the layer's own vibrations and the entropy of its arrangements.", "°C": [200, 300, 400], "forward": {"rev-vdW-DF2_zero_point_change_to_the_top_eV": -0.01, "rev-vdW-DF2_prefactor_over_the_top_at_300_°C_per_s": "4.4e+12", "log10_rate_constant_per_s": {"rev-vdW-DF2": [9.3, 9.9, 10.4], "r²SCAN+rVV10": [10.3, 10.8, 11.1], "optB88-vdW": [8.9, 9.5, 10.0], "RPBE": [7.4, 8.4, 9.0], "range": [2.9, 2.4, 2.1], "range_without_RPBE": [1.4, 1.3, 1.1]}}, "backward": {"rev-vdW-DF2_zero_point_change_to_the_top_eV": 0.01, "rev-vdW-DF2_prefactor_over_the_top_at_300_°C_per_s": "2.2e+12", "log10_rate_constant_per_s": {"rev-vdW-DF2": [3.4, 5.0, 6.1], "r²SCAN+rVV10": [4.3, 5.7, 6.7], "optB88-vdW": [2.6, 4.3, 5.5], "RPBE": [3.2, 4.8, 5.9], "range": [1.7, 1.4, 1.2], "range_without_RPBE": [1.7, 1.4, 1.2]}}, "from_the_gas": {"about": "Of an ideal gas that is trapped at every collision, and then either leaves or takes this step, on 15 sites a nm². It assumes a free way to where the path begins, which may be a ready hole in the layer, so the real chance may be orders of magnitude lower.", "collisions_per_site_and_s_at_10_Pa": [5100.0, 4600.0, 4300.0], "log10_chance_per_collision_if_the_way_in_is_free": {"rev-vdW-DF2": [0.0, 0.0, 0.0], "r²SCAN+rVV10": [0.0, 0.0, 0.0], "optB88-vdW": [0.0, 0.0, 0.0], "RPBE": [0.0, 0.0, 0.0], "range": [0.0, 0.0, 0.0], "range_without_RPBE": [0.0, 0.0, 0.0]}}}, "in_rev-vdW-DF2": {"apart": {"MoOCl4*": "Mo to 4 Mo; Cl to 1 Mo (×2); Cl to 3 Mo; O to 3 Mo", "MoOCl3*": "Mo to 4 Mo; Cl to 1 Mo (×3); O to 2 Mo", "Cl*": "Cl to 3 Mo"}, "along_the_path": {"before": {"eV_against_the_top_on_the_structures_mesh": -0.19, "parting_Mo1–Cl2_Å": 2.56, "bonded": "Mo to 4 Mo; Cl to 2 Mo (×2); Cl to 1 Mo; O to 3 Mo"}, "top": {"eV_against_the_top_on_the_structures_mesh": 0.0, "parting_Mo1–Cl2_Å": 3.14, "bonded": "Mo to 4 Mo; Cl to 3 Mo; Cl to 2 Mo; Cl to 1 Mo; O to 3 Mo"}, "after": {"eV_against_the_top_on_the_structures_mesh": -0.18, "parting_Mo1–Cl2_Å": 3.56, "bonded": "Mo to 4 Mo; Cl to 3 Mo (×2); Cl to 2 Mo; O to 3 Mo"}}, "at_the_top": {"bonds_to_the_slab_Å": {"Mo1–Mo(s)": [2.55, 2.64, 2.84, 2.89], "Cl2–Mo(s)": [2.5, 2.53, 2.93], "Cl3–Mo(s)": [2.58, 2.7], "Cl4–Mo(s)": [2.57], "O6–Mo(s)": [2.07, 2.1, 2.1]}, "own_bonds_Å": {"Mo1–Cl3": 2.49, "Mo1–Cl4": 2.42, "Mo1–Cl5": 2.34, "Mo1–O6": 2.13}, "bader_charge_e": -2.15, "bader_charges_e": {"Mo1": 1.08, "Cl2": -0.55, "Cl3": -0.53, "Cl4": -0.55, "Cl5": -0.53, "O6": -1.08}, "work_function_eV": {"the_layer_alone": 4.61, "with_it": 5.3}, "wavenumbers_cm-1": "46i 58 70 84 122 135 146 164 173 180 198 243 248 290 351 413 446 509", "to_the_nearest_spectators_Å": ["Cl2–Cl(l) 3.26", "Cl4–Cl(l) 3.29", "Cl3–Cl(l) 3.35"], "structure_Å": "Mo1 0.00 0.00 1.93; Cl2 2.53 1.86 1.99; Cl3 -2.27 -1.00 2.19; Cl4 -0.99 2.16 2.39; Cl5 0.74 -0.41 4.11; O6 0.34 -2.00 1.26; Mo(s) 1.83 -1.13 0.06; Mo(s) 1.07 1.41 -0.03; Mo(s) -0.93 -1.16 -0.15; Mo(s) -1.56 1.45 -0.01; Mo(s) 2.91 3.92 -0.06; Mo(s) 3.81 1.37 -0.09; Mo(s) -3.57 -1.07 -0.04; Mo(s) 0.12 -3.74 0.09; Cl(l) 1.65 4.99 1.87; Cl(l) -4.12 3.04 1.89; Cl(l) -5.36 0.14 1.58"}}, "notes": ["On the clean face, the saddle's mode hardly changes the reacting Mo–Cl distance, so it's mainly another motion, such as a turn, a slide or an approach to the slab."], "doubts": ["Some of these results are doubtful; see the notes after them."], "notes_on_the_results": {"doubts": ["On PET-MAD 6 of 56 starts of MoOCl4* broke up, so it may split where it reaches the slab, as most of those starts put it in a ready hole in the layer. Its state is only the lowest that stayed whole.", "In rev-vdW-DF2 2 of 4 starts of MoOCl4* on the clean face didn't stay as they were. The lowest of those became MoOCl2* + 2 Cl*, 1.17 eV below the given state, which may be short-lived.", "On PET-MAD 63 of 64 starts of MoOCl4* on the clean face broke up, so it may split as it lands. Its state is only the lowest that stayed whole.", "On PET-MAD 9 of 56 starts of MoOCl3* broke up, so it may split where it reaches the slab, as most of those starts put it in a ready hole in the layer. Its state is only the lowest that stayed whole.", "In rev-vdW-DF2 1 of 5 starts of MoOCl3* on the clean face didn't stay as they were. The lowest of those became MoOCl2* + Cl*, 0.23 eV below the given state, which may be short-lived.", "On PET-MAD 60 of 64 starts of MoOCl3* on the clean face broke up, so it may split as it lands. Its state is only the lowest that stayed whole."]}, "run_times": ["a search for a fragment's layers with the learned potential PET-MAD (80 atoms): 1,005 s on 16 vCPUs (AMD EPYC).", "anneals by molecular dynamics, and relaxations with a learned potential, and not DFT (70 atoms): 75 s on one shared H100.", "relaxations with a learned potential, and not DFT (70 atoms): 1 s on one shared H100.", "rev-vdW-DF2 relaxation of a slab in our DFT code, 5 runs (70 atoms): 36 to 133 s each on 16 vCPUs (AMD EPYC).", "rev-vdW-DF2 single point on a slab in our DFT code, with a search for lower electronic states, 4 runs (70 to 76 atoms): 19 to 282 s each on 16 vCPUs (AMD EPYC).", "a search for a fragment's poses with the learned potential PET-MAD (70 atoms): 375 s on 16 vCPUs (AMD EPYC).", "a search for a step's saddles with the learned potential PET-MAD, 2 runs (70 to 76 atoms): 539 to 861 s each on 16 vCPUs (AMD EPYC).", "a search for a fragment's poses among spectators with the learned potential PET-MAD (76 atoms): 416 s on 16 vCPUs (AMD EPYC).", "rev-vdW-DF2 search for a saddle and its ends in our DFT code, with the learned potential PET-MAD choosing the steps (76 atoms): 1,012 s on 16 vCPUs (AMD EPYC).", "r²SCAN+rVV10 single point on a slab in our DFT code, with a search for lower electronic states, 2 runs (70 to 76 atoms): 121 to 135 s each on 16 vCPUs (AMD EPYC).", "optB88-vdW single point on a slab in our DFT code, with a search for lower electronic states, 2 runs (70 to 76 atoms): 42 to 62 s each on 16 vCPUs (AMD EPYC).", "RPBE single point on a slab in our DFT code, with a search for lower electronic states, 2 runs (70 to 76 atoms): 31 to 36 s each on 16 vCPUs (AMD EPYC).", "rev-vdW-DF2 force constants of an adsorbate by finite differences in our DFT code (76 atoms): 446 s on 16 vCPUs (AMD EPYC)."]}